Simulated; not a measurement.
{"formula": "YCrOTe2", "space_group": "C2/m", "property": "band gap", "method": {"name": "HSE06, without phonons or spin–orbit coupling", "program": "dft", "known_error": "In our tests HSE06 left no gap in two magnets that are measured to have one of about 1 eV or more."}, "notes": ["The calculation keeps the crystal's symmetry, so it could miss a gap that needs orbitals or charges to order, or atoms to pair.", "The remaining notes are on the crystal's structure and ground state.", "r²SCAN can give a metal moments that are too large, or that the real one lacks, and can choose the wrong order."], "structure": {"cell": {"a": 11.933, "b": 3.922, "c": 9.275, "beta": 95.44}, "sites": [["Y", "4i", 0.2104, 0, 0.3466], ["Cr", "2a", 0, 0, 0], ["Cr", "2d", 0, 0.5, 0.5], ["O", "4i", 0.3342, 0, 0.5467], ["Te", "4i", 0.0595, 0, 0.7089], ["Te", "4i", 0.351, 0, 0.9316]], "relaxed_in": "r²SCAN", "starting_structure": "a calculated one, made by putting other elements into a structure from the Materials Project or the Crystallography Open Database and relaxing it with the learned potential PET-OMat"}, "values": {"band_gap_eV": 0.0}, "ground_state": {"method": "r²SCAN", "program": "dft", "energy_above_hull_meV_per_atom": 118, "band_gap_eV": 0.0, "band_gap_with_spin_orbit_eV": 0.0, "magnetic_order": "ferromagnetic"}, "notes_on_the_results": {"notes": ["Neither spin has a gap at the Fermi level in HSE06."]}, "run_times": {"this_property": ["HSE06 single point with band energies, 2 runs (10 atoms, 96 k-points, bands at 6 k-points, spin-polarised): 4.1 to 4.8 h each on 16 vCPUs (AMD EPYC).", "PBEsol+U single point, 6 runs (10 atoms, 12 k-points, spin-polarised): 7 to 11 s each on 4 vCPUs (AMD EPYC), summing to 58 s.", "PBEsol+U search for the lowest filling of the orbitals (10 atoms, 12 k-points, spin-polarised, light settings): 13 s on 4 vCPUs (AMD EPYC).", "Together these used 141 vCPU-hours."]}}